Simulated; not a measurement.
{"formula": "KFe(SO4)F", "space_group": "C2/c", "property": "effective masses", "method": {"name": "r²SCAN+U without spin–orbit coupling or phonons, as the bare bands' conductivity masses, averaged over each edge's carriers at 300 K", "program": "The DFT code and BoltzTraP2 26.3.1"}, "notes": ["A carrier's mass is the harmonic mean over directions.", "The distance to the next band is the least at one k-point, among the states within 0.1 eV of the edge.", "The moments are held in their order, which a real crystal may have lost at 300 K. Another order, even of nearly the same energy, can halve or double a heavy mass.", "Values are capped at 50 mₑ. A heavier mass is only rough, and the interpolation's noise can make it far too light.", "These masses can depend strongly on the U, and with the same U two codes differed by a quarter in one of our tests. Real carriers in such a crystal may hop as small polarons, which are left out.", "The remaining notes are on the crystal's structure and ground state.", "In our tests on oxides, the gap in r²SCAN with a U missed measured ones by 0.5 eV on average, and was about as often too wide as too narrow.", "r²SCAN+U can choose the wrong magnetic order, or give one to a crystal that really has none."], "caution": "Some of these results are doubtful; see the notes after them.", "values": {"electron_mass_mₑ": "over 50", "electron_masses_by_direction_mₑ": {"along b": "over 50", "at 6° from the normal to the bc plane": "over 50", "at 6° from c": "over 50"}, "electron_density_of_states_mass_mₑ": 16, "effective_density_of_conduction_states_at_300_K_per_cm3": 1.6e+21, "distance_to_the_next_conduction_band_of_its_spin_eV": 0.0, "hole_mass_mₑ": "over 50", "hole_masses_by_direction_mₑ": {"along b": "over 50", "across that direction": "over 50"}, "hole_density_of_states_mass_mₑ": 19, "effective_density_of_valence_states_at_300_K_per_cm3": 2.1e+21, "distance_to_the_next_valence_band_of_its_spin_eV": 0.0}, "structure": {"cell": {"a": 13.841, "b": 8.562, "c": 14.955, "beta": 91.49}, "sites": [["K", "8f", 0.1262, 0.1159, 0.4178], ["K", "8f", 0.1298, 0.3682, 0.9486], ["Fe", "4e", 0, 0.4226, 0.25], ["Fe", "4e", 0, 0.8282, 0.25], ["Fe", "8f", 0.2488, 0.3781, 0.2475], ["S", "8f", 0.1087, 0.1214, 0.1432], ["S", "8f", 0.1354, 0.3669, 0.6143], ["O", "8f", 0.0436, 0.0152, 0.6538], ["O", "8f", 0.0486, 0.2637, 0.1498], ["O", "8f", 0.055, 0.371, 0.6808], ["O", "8f", 0.0918, 0.3583, 0.5246], ["O", "8f", 0.1545, 0.1144, 0.0561], ["O", "8f", 0.185, 0.1222, 0.217], ["O", "8f", 0.1936, 0.4884, 0.1249], ["O", "8f", 0.198, 0.2302, 0.6321], ["F", "8f", 0.1291, 0.4183, 0.3139], ["F", "8f", 0.1342, 0.1629, 0.8199]], "relaxed_in": "r²SCAN+U (U = 2.5 eV on Fe)", "starting_structure": "a calculated one from the Materials Project"}, "ground_state": {"method": "r²SCAN+U", "program": "dft", "energy_above_hull_meV_per_atom": 0, "magnetic_order": "antiferromagnetic"}, "notes_on_the_results": {"notes": ["Electrons: 64 mₑ along b, 2500 at 6° from the normal to the bc plane and 9600 at 6° from c, with a harmonic mean of 190. Their density-of-states mass, with all bands and valleys, is 16.0 mₑ. Two bands of one spin meet at the edge, to within 5 meV.", "Holes: 2800 mₑ along b and over 100000 across that direction, with a harmonic mean of 8000. Their density-of-states mass, with all bands and valleys, is 19.3 mₑ. Two bands of one spin meet at the edge, to within 5 meV.", "The magnetic cell is twice as large as the crystal's primitive cell. That folds the bands, so the next band can be the same one, brought from another wavevector."], "on_the_method": {"known_error": "We have no test on magnets or on bands as narrow as its electrons' and holes', whose masses depend strongly on the functional and the U, and whose real carriers often hop as small polarons."}}, "run_times": {"this_property": ["r²SCAN+U single point with band energies, 8 runs (128 atoms, 24 k-points, spin-polarised): from 3.7 min (bands at 20 k-points) to 29 min (bands at 104 k-points) on 16 vCPUs, summing to 1.8 h.", "BoltzTraP2, band interpolation and Boltzmann transport (128 atoms, 50 bands, 20 irreducible k-points): 5 s on 4 vCPUs (AMD EPYC).", "Together these used 28 vCPU-hours."]}}